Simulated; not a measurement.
{"material": "amorphous SiO₂/largely crystalline HfO₂ with an oxide layer of 50% Nb and 50% Y", "family": "dipole layers between amorphous silica and largely crystalline hafnia", "design": {"dopant": "Nb", "codopant": "Y", "share": 50}, "added_cations_1e14_per_cm2": {"Nb": 3.63, "Y": 3.63}, "method": "Learned potentials made this structure. NEP89 quenched the two films, and PET-MAD relaxed them, and then, with every mass set to 25 u, melted the middle of the stack at 5000 K, held it at 3200 K for 4.5 ps, cooled it to 1400 K in 9 ps and then to 100 K, and relaxed it. r²SCAN at 500 eV (PAW, Γ point, dipole correction) then relaxed it for up to 12 steps, towards 0.12 eV/Å. Atoms tagged 0 stayed where the potentials put them, and those tagged 2 moved as one body. The undoped stacks' and crystalline oxides' values were calculated beforehand in the DFT code, with the same PAW files. A threshold shift is the vacuum step of a blank, which is the same stack with a layer of HfO₂, less this stack's.", "check_against_measurements": "This method missed its check: for six elements, differences between mean shifts were 0.32 V off, where 0.25 was allowed and predicting no change gives 0.44. That supports a large change's direction, and not its size. The other quantities are unchecked. No measured shift was compared for Nb. Measured with Y alone, in other stacks: −0.14 V for 0.1 nm of its oxide, and −0.22 V for 0.7 nm (Zheng et al., IEEE Transactions on Electron Devices, 2022).", "limits": "There is no silicon channel, gate metal or fixed charge, and the layer was put at the interface by hand. The potentials have no explicit long-range electrostatics. PET-MAD's energies favour large dipoles more than r²SCAN's do, so it probably exaggerates differences between layers. The slab's free faces can set its gap. The melt's height is fixed by an assumed volume for each oxide, which the added thickness mostly repeats.", "note": "This is one small glass. Its step scatters from glass to glass by 0.6 to 1.2 V, depending on the layer, so only the mean of many is a prediction. A state's shares are as the DFT code divides it among the atoms, and another division would give other shares.", "zero_of_the_shifts": "The blank only adds HfO₂ to HfO₂, which should shift nothing, yet its vacuum step lies 0.26 ± 0.05 V from that of the stack with no layer, for an unknown cause. So the zero of these shifts is unsure by about that much, and those from the blank were mostly more negative than the measured ones. This layer's mean shift is negative from the blank and positive from the stack with no layer, so the calculation doesn't show which way it moves a threshold.", "threshold_shift_of_all_cells_V": {"mean": -0.158, "standard_error": 0.061, "cells": 126, "mean_from_the_stack_with_no_layer": 0.104}, "r2SCAN": {"vacuum_step_hafnia_less_silica_eV": 0.109, "slab_gap_eV": 2.779, "highest_filled_state_shares": {"Si": 0.0, "O": 0.96, "Hf": 0.04, "Y": 0.0, "Nb": 0.0}, "lowest_empty_state_shares": {"Si": 0.01, "O": 0.28, "Hf": 0.01, "Y": 0.02, "Nb": 0.68}, "threshold_shift_V": -1.07, "largest_force_left_eV_per_angstrom": 0.074, "dopants": {"Nb": {"effective_coordination_number": 3.88, "oxygen_bond_angstrom": 1.873, "share_of_its_oxygens_on_Si": 0.22, "share_of_its_oxygens_on_Hf": 0.56}, "Y": {"effective_coordination_number": 5.57, "oxygen_bond_angstrom": 2.274, "share_of_its_oxygens_on_Si": 0.24, "share_of_its_oxygens_on_Hf": 0.62}}, "Si_O_Si_bridges": 44, "oxygens_on_one_Si": 7, "O_O_bonds": 0}, "structure_from_the_learned_potentials": {"cell_angstrom": [10.5, 10.5, 29.0], "elements": "Si O Si O O Si Si O Si O O O O Si O Si O O O O Si O Si O O Si Si Si O O O O Si O O Si O O O Si O O O Si O Si O O O O O O O Si Si O O O O O O O Si Si Si O Si O O Si O O Hf Hf Hf Hf Hf O O O Hf Hf O Hf Hf O O O O O O Hf O O O O O O Hf Hf O Hf O O O O O O Hf O O O Hf O Hf O Hf Hf O O O O O Hf O Hf O O O O O Hf Hf O Hf Hf O O O O O O O O Y O O O O O O O O Nb O Nb O O O Y O O O Nb Y O Nb Y", "tags": "111100101001000000000101111000010101001010100010101100110001111111110011222122222111221121121212111112121112121222121121221212121221122121112122111111111111111111111111", "positions_angstrom": [[7.914, 5.21, 8.458], [5.216, 0.583, 15.956], [3.937, 2.203, 11.084], [1.673, 9.998, 13.15], [0.617, 8.298, 5.499], [5.634, 7.336, 8.179], [6.668, 2.16, 12.718], [6.863, 6.361, 8.629], [0.229, 5.834, 11.724], [8.092, 10.269, 7.575], [0.619, 5.64, 5.634], [5.061, 7.7, 9.657], [3.835, 1.949, 5.008], [0.667, 4.243, 6.464], [4.625, 6.351, 7.353], [8.202, 0.136, 5.98], [4.425, 3.103, 7.25], [7.179, 9.641, 5.169], [0.771, 4.534, 8.063], [8.822, 2.155, 8.209], [4.677, 1.736, 8.088], [3.078, 5.5, 13.505], [8.435, 2.931, 6.842], [3.14, 9.08, 8.752], [6.754, 5.845, 11.545], [2.496, 4.162, 12.85], [2.211, 10.092, 11.611], [1.352, 7.004, 6.095], [7.817, 1.752, 5.858], [5.42, 7.312, 5.007], [9.778, 3.491, 6.142], [0.581, 6.23, 10.174], [3.579, 0.453, 5.651], [5.404, 2.145, 11.706], [2.006, 3.444, 6.032], [4.721, 8.544, 10.97], [9.753, 10.49, 5.5], [1.272, 7.04, 7.728], [2.377, 2.83, 13.836], [5.799, 8.831, 5.573], [3.174, 8.759, 11.52], [2.869, 7.014, 5.546], [5.548, 9.942, 10.909], [7.788, 0.97, 8.623], [6.238, 1.427, 8.412], [0.658, 9.84, 5.996], [8.07, 4.358, 9.818], [2.009, 0.063, 5.442], [9.285, 6.053, 8.173], [0.725, 9.852, 7.605], [7.95, 0.32, 10.1], [7.279, 0.642, 12.572], [3.978, 0.544, 7.229], [3.627, 3.347, 5.854], [6.832, 7.27, 12.327], [1.173, 10.02, 10.314], [5.976, 8.555, 7.166], [4.214, 4.76, 5.255], [7.401, 4.099, 7.365], [0.399, 7.155, 12.664], [5.265, 7.744, 12.315], [3.921, 1.969, 9.496], [7.885, 4.692, 11.377], [0.348, 5.991, 8.602], [7.134, 10.121, 11.321], [6.328, 2.56, 14.219], [1.709, 9.566, 8.838], [7.668, 3.31, 12.149], [4.566, 9.791, 5.09], [4.319, 6.324, 5.751], [2.993, 0.992, 11.648], [9.191, 5.449, 11.923], [6.799, 4.372, 22.461], [9.387, 2.619, 23.56], [4.136, 9.622, 23.552], [0.205, 5.825, 16.544], [9.389, 9.619, 23.557], [8.24, 0.873, 23.985], [5.39, 6.12, 21.977], [2.668, 6.121, 22.172], [1.553, 4.372, 22.464], [5.248, 6.203, 19.8], [3.791, 8.592, 15.192], [10.458, 2.64, 19.894], [9.386, 6.118, 23.559], [5.43, 4.375, 23.936], [9.36, 7.778, 19.861], [7.622, 3.976, 16.517], [0.18, 7.874, 23.926], [3.939, 0.811, 19.802], [4.098, 4.446, 19.566], [1.553, 7.873, 22.456], [1.167, 6.529, 18.256], [8.238, 4.372, 23.988], [4.017, 7.898, 20.137], [0.179, 4.368, 23.933], [6.39, 9.788, 18.269], [1.338, 0.966, 20.253], [2.522, 7.9, 18.766], [2.33, 0.922, 18.361], [6.479, 0.858, 20.335], [6.802, 7.867, 22.457], [9.367, 9.269, 14.283], [2.666, 2.624, 22.176], [6.303, 8.007, 16.338], [0.827, 2.197, 18.023], [1.349, 9.576, 18.41], [0.141, 2.614, 21.978], [4.972, 2.59, 19.852], [7.92, 6.118, 22.166], [6.536, 7.891, 20.216], [5.387, 2.63, 21.976], [6.803, 0.872, 22.458], [2.666, 9.623, 22.164], [10.354, 9.593, 19.838], [5.429, 0.874, 23.925], [7.827, 0.835, 18.688], [5.169, 9.635, 19.873], [8.24, 7.865, 23.985], [1.219, 4.324, 20.295], [7.915, 2.624, 22.171], [2.989, 7.876, 23.983], [9.055, 9.79, 18.232], [4.136, 2.624, 23.562], [1.334, 7.866, 20.396], [1.55, 0.872, 22.458], [9.27, 0.842, 20.189], [2.989, 0.87, 23.983], [9.348, 5.584, 18.11], [0.138, 9.623, 21.972], [5.43, 7.872, 23.929], [6.226, 2.402, 16.206], [7.798, 4.317, 18.745], [2.989, 4.375, 23.993], [4.138, 6.123, 23.562], [10.464, 6.0, 19.886], [5.389, 9.618, 21.969], [8.867, 6.943, 15.987], [0.014, 1.425, 14.653], [3.628, 2.583, 18.025], [0.145, 6.117, 21.979], [6.316, 2.59, 18.377], [0.18, 0.867, 23.932], [7.912, 9.619, 22.175], [7.852, 7.974, 18.249], [4.993, 4.325, 16.278], [2.064, 4.735, 16.631], [8.91, 2.628, 18.49], [3.316, 3.61, 11.544], [7.53, 6.958, 13.762], [10.174, 4.353, 15.463], [2.288, 0.76, 16.091], [0.793, 7.261, 15.179], [1.726, 1.122, 14.419], [7.628, 8.575, 11.665], [4.966, 9.322, 16.417], [3.915, 6.403, 18.055], [7.801, 1.271, 16.593], [6.474, 4.406, 20.333], [9.637, 2.544, 16.367], [6.623, 5.991, 18.214], [1.045, 4.545, 12.21], [9.18, 4.378, 20.258], [3.594, 4.493, 17.534], [6.759, 5.872, 15.84], [3.847, 9.411, 17.998], [9.509, 7.584, 14.26], [2.499, 7.536, 13.778]]}, "structure_after_r2SCAN": {"cell_angstrom": [10.5, 10.5, 29.0], "elements": "Si O Si O O Si Si O Si O O O O Si O Si O O O O Si O Si O O Si Si Si O O O O Si O O Si O O O Si O O O Si O Si O O O O O O O Si Si O O O O O O O Si Si Si O Si O O Si O O Hf Hf Hf Hf Hf O O O Hf Hf O Hf Hf O O O O O O Hf O O O O O O Hf Hf O Hf O O O O O O Hf O O O Hf O Hf O Hf Hf O O O O O Hf O Hf O O O O O Hf Hf O Hf Hf O O O O O O O O Y O O O O O O O O Nb O Nb O O O Y O O O Nb Y O Nb Y", "tags": "111100101001000000000101111000010101001010100010101100110001111111110011222122222111221121121212111112121112121222121121221212121221122121112122111111111111111111111111", "positions_angstrom": [[7.948, 5.248, 8.407], [5.272, 0.766, 15.74], [3.996, 2.273, 11.045], [1.687, 10.043, 13.079], [0.617, 8.298, 5.499], [5.634, 7.336, 8.179], [6.723, 2.205, 12.604], [6.863, 6.361, 8.629], [0.279, 5.895, 11.703], [8.092, 10.269, 7.575], [0.619, 5.64, 5.634], [5.07, 7.718, 9.642], [3.835, 1.949, 5.008], [0.667, 4.243, 6.464], [4.625, 6.351, 7.353], [8.202, 0.136, 5.98], [4.425, 3.103, 7.25], [7.179, 9.641, 5.169], [0.771, 4.534, 8.063], [8.822, 2.155, 8.209], [4.677, 1.736, 8.088], [3.212, 5.673, 13.377], [8.435, 2.931, 6.842], [3.137, 8.99, 8.624], [6.855, 5.851, 11.497], [2.648, 4.308, 12.769], [2.288, 10.188, 11.586], [1.352, 7.004, 6.095], [7.817, 1.752, 5.858], [5.42, 7.312, 5.007], [9.778, 3.491, 6.142], [0.491, 6.276, 10.124], [3.579, 0.453, 5.651], [5.507, 2.163, 11.533], [2.006, 3.444, 6.032], [4.79, 8.58, 10.952], [9.753, 10.49, 5.5], [1.272, 7.04, 7.728], [2.547, 3.01, 13.772], [5.799, 8.831, 5.573], [3.255, 8.861, 11.465], [2.869, 7.014, 5.546], [5.614, 9.97, 10.856], [7.788, 0.97, 8.623], [6.238, 1.427, 8.412], [0.658, 9.84, 5.996], [8.251, 4.457, 9.77], [2.009, 0.063, 5.442], [9.29, 6.089, 8.018], [0.725, 9.852, 7.605], [8.009, 0.35, 10.092], [7.296, 0.664, 12.557], [3.978, 0.544, 7.229], [3.627, 3.347, 5.854], [6.908, 7.292, 12.252], [1.304, 10.151, 10.255], [5.976, 8.555, 7.166], [4.214, 4.76, 5.255], [7.401, 4.099, 7.365], [0.444, 7.252, 12.571], [5.344, 7.764, 12.266], [3.881, 1.933, 9.474], [8.003, 4.707, 11.338], [0.322, 6.003, 8.563], [7.188, 10.147, 11.302], [6.319, 2.732, 14.039], [1.762, 9.594, 8.798], [7.786, 3.272, 11.997], [4.566, 9.791, 5.09], [4.319, 6.324, 5.751], [3.054, 1.106, 11.734], [9.279, 5.418, 11.99], [6.814, 4.552, 22.242], [9.401, 2.799, 23.341], [4.151, 9.801, 23.334], [0.265, 5.985, 16.375], [9.403, 9.798, 23.338], [8.254, 1.052, 23.766], [5.404, 6.3, 21.758], [2.683, 6.301, 21.953], [1.567, 4.552, 22.245], [5.292, 6.382, 19.587], [3.851, 8.786, 15.009], [10.494, 2.816, 19.678], [9.4, 6.298, 23.34], [5.445, 4.554, 23.717], [9.402, 7.942, 19.599], [7.678, 4.14, 16.309], [0.194, 8.054, 23.707], [3.975, 0.991, 19.596], [4.13, 4.622, 19.345], [1.567, 8.052, 22.237], [1.244, 6.685, 18.065], [8.253, 4.552, 23.769], [4.049, 8.069, 19.932], [0.194, 4.547, 23.715], [6.425, 9.981, 18.031], [1.367, 1.146, 20.033], [2.568, 8.079, 18.563], [2.369, 1.107, 18.168], [6.51, 1.034, 20.111], [6.816, 8.047, 22.239], [9.378, 9.434, 14.096], [2.68, 2.804, 21.957], [6.347, 8.182, 16.126], [0.881, 2.385, 17.802], [1.399, 9.757, 18.196], [0.156, 2.794, 21.759], [5.01, 2.767, 19.648], [7.935, 6.298, 21.947], [6.564, 8.078, 19.978], [5.401, 2.81, 21.758], [6.817, 1.052, 22.239], [2.68, 9.802, 21.946], [10.394, 9.764, 19.616], [5.443, 1.053, 23.706], [7.878, 1.012, 18.475], [5.208, 9.811, 19.66], [8.254, 8.044, 23.766], [1.25, 4.495, 20.068], [7.93, 2.803, 21.952], [3.004, 8.055, 23.764], [9.109, 9.977, 18.007], [4.151, 2.803, 23.343], [1.359, 8.057, 20.173], [1.565, 1.051, 22.239], [9.3, 1.013, 19.975], [3.004, 1.05, 23.765], [9.44, 5.663, 17.9], [0.153, 9.803, 21.753], [5.444, 8.052, 23.71], [6.256, 2.577, 16.038], [7.842, 4.47, 18.552], [3.003, 4.555, 23.774], [4.152, 6.302, 23.343], [10.504, 6.165, 19.675], [5.403, 9.797, 21.75], [8.927, 7.186, 15.908], [0.157, 1.63, 14.444], [3.699, 2.755, 17.796], [0.16, 6.297, 21.76], [6.372, 2.762, 18.176], [0.194, 1.047, 23.713], [7.927, 9.799, 21.957], [7.894, 8.17, 18.014], [5.05, 4.516, 16.087], [2.099, 4.893, 16.422], [8.964, 2.794, 18.271], [3.464, 3.722, 11.463], [7.615, 7.029, 13.676], [10.197, 4.588, 15.209], [2.369, 0.903, 15.92], [0.852, 7.484, 15.08], [1.859, 1.274, 14.247], [7.692, 8.596, 11.576], [5.035, 9.514, 16.236], [3.981, 6.58, 17.831], [7.85, 1.468, 16.368], [6.493, 4.576, 20.118], [9.68, 2.752, 16.133], [6.698, 6.16, 18.011], [1.199, 4.654, 12.104], [9.196, 4.55, 20.069], [3.633, 4.671, 17.33], [6.778, 6.025, 15.704], [3.9, 9.589, 17.798], [9.559, 7.755, 14.175], [2.543, 7.684, 13.702]]}, "run_times": ["melt and quench of 2 cells with the learned potential PET-MAD, 64 runs (168 atoms): 2,430 to 6,181 s each on 4 vCPUs (AMD EPYC, Intel Xeon).", "r²SCAN relaxation, 128 runs (168 atoms): 105 to 1,023 s each on 16 vCPUs (AMD EPYC, Intel Xeon).", "HSE06 single point, 4 runs (168 atoms): 433 to 1,474 s each on 16 vCPUs (AMD EPYC, Intel Xeon)."]}